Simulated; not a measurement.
{"formula": "Cd4TeSe3", "space_group": "Pmm2", "property": "point defect", "of": {"defect": "N on Te's site"}, "method": {"name": "r²SCAN+rVV10 supercell at one k-point, searched from several starting structures in PBEsol, corrected for its size, and set against HSE06's band edges", "program": "VASP 6.6.1, with our DFT code for the band edges and the permittivity, and pydefect 0.10.1 for the correction", "known_error": "Twenty-four acceptors' levels were 0.26 eV from measured ones on average, and mostly too deep; formation energies were 0.5 eV off for Schottky and Frenkel pairs, nearly all in halides, and a like calculation of neutral oxygen vacancies was 0.8 eV off."}, "notes": ["Charges from +1 to −1 were calculated, in a supercell of 48 atoms whose images lie 10.7 Å apart. There, at one mean-value k-point, away from Γ, VASP relaxed eight defect structures with PBEsol, and then, with r²SCAN+rVV10, the best at each charge that the defect held. A relaxation stops, often at its first step in the second functional, once it is predicted to gain under 4 meV more in the first or 8 meV in the second, and that gain is counted. One that runs out of steps may have up to 50 meV left. The size correction (after Kumagai and Oba) uses a static permittivity of 10.1 to 10.2 by axis.", "Only the nearest neighbours are listed, so longer bonds may be left out.", "The remaining notes are on the crystal's structure and ground state.", "Without spin–orbit coupling, a narrow gap in r²SCAN+rVV10 of a compound of Sb, Te, Hg or Tl can be too wide as well as too narrow.", "With spin–orbit coupling a gap in r²SCAN+rVV10 is usually too narrow, so it needn't be nearer the real one than the gap without."], "caution": "Some of these results are doubtful; see the notes after them.", "structure": {"cell": {"a": 4.391, "b": 8.786, "c": 6.187}, "sites": [["Cd", "1a", 0, 0, 0], ["Cd", "1b", 0, 0.5, 0.038], ["Cd", "2h", 0.5, 0.2616, 0.5377], ["Te", "1c", 0.5, 0, 0.2792], ["Se", "1d", 0.5, 0.5, 0.278], ["Se", "2g", 0, 0.2585, 0.7789]], "relaxed_in": "r²SCAN+rVV10", "starting_structure": "a calculated one from the Materials Project"}, "values": {"stable_charges": null, "transition_levels": null, "formation_energy_with_fermi_level_at_valence_band_top_eV": null, "formation_energy_with_fermi_level_in_mid_gap_eV": null}, "ground_state": {"method": "r²SCAN+rVV10", "program": "our DFT code", "energy_above_hull_meV_per_atom": 8, "magnetic_order": "none"}, "notes_on_the_results": {"notes": ["The band edges are HSE06's, by our DFT code, 1.3 eV apart. Aligned by the mean electrostatic potential, HSE06's valence-band top lies 0.23 eV below r²SCAN+rVV10's, and its conduction-band bottom 0.23 eV above r²SCAN+rVV10's, whose gap is 0.82 eV with the supercell's settings. These values leave out spin–orbit coupling, which narrows the ground state's gap by 0.12 eV. Unless it is said below, a deep level stays put while those edges move, so its depth changes by that edge's shift.", "The defect's levels aren't settled, since at a charge of +1 the whole cell rearranged. Started from the same rearrangement, the perfect supercell gains nothing that matters in PBEsol, so the rearrangement is the defect's own, and reaches too far for this cell.", "The study goes on without counting those runs of the defect, so none of the numbers below is settled. That leaves no calculated state at a charge of +1, though one there may be stable. It may lie far lower, so any formation energy below may be far too high, and any charge beyond those that were calculated is a guess. As the Fermi level rises through the gap, the defect's charge goes from 0 to −1. (0/−1) is shallow: no deeper state of its hole was found, and a hydrogen-like model with a calculated band mass of 0.39 free-electron masses binds it by roughly 0.051 eV.", "At a charge of −1, it has 4 Cd at 2.19 Å, where Te had 4 Cd at 2.80 Å.", "Formation energy, not settled: 2.88 eV with the Fermi level in mid-gap (3.47 eV at the valence-band top and 2.24 eV at the conduction-band bottom), under the conditions of growth that favour the defect most, with chemical potentials, counted from the elements at 0 K, of −1.03 eV for N and −1.03 eV for Te, in equilibrium with elemental Cd, N₂ gas at 1000 K and 1 bar and solid CdTe from the Materials Project. These energies put the crystal 8 meV per atom above its competing phases of other formulas, which is within the functional's error, so it is taken as level with them, which narrows the chemical potentials' range or fixes them.", "At a charge of +1 at least one starting structure didn't settle, or rearranged the whole cell, and is left out.", "These further numbers aren't settled. A state at a charge of +1 isn't counted, since the whole cell rearranged. If it is counted, then by r²SCAN+rVV10's own states, at +1 and −1, the uncounted state at a charge of +1 misses being stable by 0.90 eV."]}, "run_times": {"this_property": ["Our DFT code, r²SCAN single point, 2 runs (8 atoms): 9 s (54 k-points) and 18 s (144 k-points) on 4 vCPUs (Intel Xeon 6975P-C).", "Our DFT code, r²SCAN single point with band energies, 3 runs (8 atoms): from 12 s (96 k-points, bands at 4 k-points) to 24 s (108 k-points, bands at 4 k-points) on 4 vCPUs, summing to 55 s.", "Our DFT code, HSE06 single point (8 atoms, 90 k-points): 1.7 min on 16 vCPUs (AMD EPYC).", "Our DFT code, r²SCAN DFPT Γ-point phonons, permittivity and Born charges with their ground state (8 atoms, 96 k-points, 350-point k-mesh for the density and further k-points of its own for the field's response): 2.7 min on 16 vCPUs (Intel Xeon).", "pydefect, finite-size charge corrections, 8 runs: 2 to 3 s each on 4 vCPUs (AMD EPYC), summing to 17 s.", "Its runs, timed or not, include those on the perfect crystal, and any on an element, but not those behind its hull of competing phases."]}}